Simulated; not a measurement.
{"formula": "C12H8Cl2O9Pb2S2", "space_group": "P-1", "property": "relaxed structure and formation energy", "method": {"name": "r²SCAN+rVV10", "program": "our DFT code", "known_error": "On molecular and organic crystals with hydrogen in our tests, none with a Hubbard U, it put 14 formation energies 0.1 eV per atom below their measured enthalpies, and made volumes 5% too small, on average. Its competing phases and elements may have used any of our builds. Put on one zero, their energies agreed within 0.13 meV per atom in nine of ten, but about one magnetic run in fifty ended in another state."}, "notes": ["The values with spin–orbit coupling rest on a further run, with no atom moved. All the others leave it out. In our tests on six compounds, our DFT code and VASP differed by 0.01 eV per atom on average in the coupling's effect on the formation energy.", "The hull is built from a list of measured and predicted phases of these elements, in the same method. Most of those were relaxed by a learned potential and then loosely by DFT, which in a few left the potential's cell as it was.", "Without spin–orbit coupling, which lowers free atoms of Tl, Pb, Bi and Po, the cohesive energy is too high.", "The formation energy leaves out zero-point energy, which matters with so much hydrogen.", "An organic compound can lie far above the hull and still keep, since its bonds change only over high barriers.", "The groups are judged by their atoms' distances, and leave out bonds to metals.", "A label such as Pb1 counts that element's sites, in the structure's order.", "Our list of phases has no other structure of this formula, so none was compared.", "The gap in r²SCAN+rVV10 is typically 20 to 30% too narrow, by our tests.", "With spin–orbit coupling a gap in r²SCAN+rVV10 is usually too narrow, so it needn't be nearer the real one than the gap without."], "caution": "Some of these results are doubtful; see the notes after them.", "values": {"formation_energy_eV_per_atom": -0.587, "energy_above_hull_meV_per_atom": 245, "cohesive_energy_eV_per_atom": 4.92, "band_gap_eV": 3.3, "gap_is_direct": true, "least_direct_gap_eV": 3.3, "density_g_per_cm3": 3.29, "volume_Å3_per_atom": 12.2, "magnetic_order": "none", "formation_energy_with_spin_orbit_eV_per_atom": -0.568, "band_gap_with_spin_orbit_eV": 3.1, "least_direct_gap_with_spin_orbit_eV": 3.1, "covalent_groups_of_non_metals_per_formula_unit": {"C6H3ClO4S": 2, "H2O": 1}, "dimensions_of_bonding": 2, "is_polar": false, "nearest_neighbours_Å": {"H–O": 0.97, "H–C": 1.08, "C–O": 1.33, "C–C": 1.38, "O–S": 1.45, "C–Cl": 1.73, "Pb–O": 2.36}, "neighbours": {"Pb1": "7 O at 2.42 to 3.00 Å [1 more O at 3.12 Å]", "Pb2": "7 O at 2.36 to 2.94 Å [1 more O at 3.46 Å]", "H1, H2, H3, H4, H6 and H8": "1 C at 1.08 Å", "H5": "1 O at 0.98 Å, facing 1 O at 1.71 Å (O–H···O 172°)", "H7": "1 O at 0.97 Å, facing 1 S at 3.09 Å (O–H···S 121°, beyond van der Waals contact)", "C1, C2, C4, C6, C9 and C12": "1 H at 1.08 Å and 2 C at 1.38 to 1.40 Å (C–C–C 118 to 122°)", "C3 and C5": "1 O at 1.33 to 1.34 Å and 2 C at 1.40 to 1.41 Å", "C7 and C11": "2 C at 1.38 to 1.39 Å (121° apart) and 1 Cl at 1.73 to 1.74 Å", "C8 and C10": "2 C at 1.39 to 1.41 Å (122 to 123° apart) and 1 S at 1.75 Å", "O1 and O2": "1 C at 1.33 to 1.34 Å and 2 Pb at 2.40 to 2.49 Å", "O3": "1 S at 1.46 Å and 2 Pb at 2.94 and 3.00 Å", "O4": "1 S at 1.47 Å and 2 Pb at 2.59 and 2.68 Å", "O5": "2 H at 0.97 and 0.98 Å (105° apart) and 1 Pb at 2.55 Å", "O6 and O7": "1 S at 1.49 Å and 2 Pb (1 at 2.36 to 2.54 and 1 at 2.80 to 2.85 Å)", "O8": "1 S at 1.45 Å and 1 Pb at 2.70 Å (S–O–Pb 137°)", "O9": "1 S at 1.46 Å", "S1 and S2": "3 O at 1.45 to 1.49 Å and 1 C at 1.75 Å", "Cl1 and Cl2": "1 C at 1.73 to 1.74 Å"}, "shortest_distances_of_other_pairs_Å": {"Pb–C": 3.12, "Pb–Pb": 3.9}, "lowest_mixture_of_other_formulas": [{"formula": "H2O", "space_group": "R-3", "share_of_atoms": 0.343, "formation_energy_eV_per_atom": -1.067, "structure_is_from": "the Materials Project"}, {"formula": "C", "share_of_atoms": 0.329}, {"formula": "PbSO4", "space_group": "Pnma", "share_of_atoms": 0.171, "formation_energy_eV_per_atom": -1.642}, {"formula": "PbCl2", "space_group": "Pnma", "share_of_atoms": 0.086, "formation_energy_eV_per_atom": -1.464, "structure_is_from": "the Materials Project"}, {"formula": "CO2", "space_group": "Pa-3", "share_of_atoms": 0.043, "formation_energy_eV_per_atom": -1.384, "structure_is_from": "the Materials Project"}, {"formula": "S", "share_of_atoms": 0.029}], "energy_above_that_mixture_meV_per_atom": 245}, "structure": {"cell": {"a": 7.096, "b": 10.47, "c": 12.307, "alpha": 93.69, "beta": 89.66, "gamma": 110.59}, "sites": [["Pb", "2i", 0.1793, 0.4002, 0.4603], ["Pb", "2i", 0.1998, 0.9329, 0.4284], ["H", "2i", 0.0975, 0.6672, 0.2128], ["H", "2i", 0.0766, 0.4003, 0.9659], ["H", "2i", 0.127, 0.2624, 0.0797], ["H", "2i", 0.2224, 0.2577, 0.269], ["H", "2i", 0.3909, 0.5985, 0.2841], ["H", "2i", 0.3986, 0.0946, 0.8853], ["H", "2i", 0.4942, 0.4909, 0.2745], ["H", "2i", 0.4934, 0.763, 0.8386], ["C", "2i", 0.0301, 0.1849, 0.1295], ["C", "2i", 0.0327, 0.426, 0.7981], ["C", "2i", 0.0351, 0.9162, 0.6947], ["C", "2i", 0.0828, 0.1831, 0.2374], ["C", "2i", 0.0989, 0.5063, 0.709], ["C", "2i", 0.13, 0.4642, 0.8984], ["C", "2i", 0.1442, 0.9142, 0.9142], ["C", "2i", 0.2079, 0.0166, 0.7433], ["C", "2i", 0.2641, 0.0161, 0.8514], ["C", "2i", 0.2694, 0.6271, 0.7264], ["C", "2i", 0.2948, 0.5857, 0.9133], ["C", "2i", 0.3654, 0.6685, 0.8279], ["O", "2i", 0.0163, 0.0839, 0.4096], ["O", "2i", 0.0071, 0.469, 0.6122], ["O", "2i", 0.2236, 0.2225, 0.6324], ["O", "2i", 0.2118, 0.7542, 0.5619], ["O", "2i", 0.3664, 0.501, 0.2903], ["O", "2i", 0.4121, 0.0782, 0.5667], ["O", "2i", 0.4333, 0.6237, 0.5394], ["O", "2i", 0.4575, 0.1616, 0.347], ["O", "2i", 0.4681, 0.7712, 0.2732], ["S", "2i", 0.3521, 0.1477, 0.6635], ["S", "2i", 0.3728, 0.7198, 0.6134], ["Cl", "2i", 0.2114, 0.9122, 0.0496], ["Cl", "2i", 0.4131, 0.6332, 0.0398]], "relaxed_in": "r²SCAN+rVV10", "before_relaxation": {"source": "a measured one from the Crystallography Open Database", "space_group": "P-1", "cell": {"a": 7.188, "b": 10.657, "c": 12.464, "alpha": 92.22, "beta": 91.08, "gamma": 109.46}, "sites": [["Pb", "2i", 0.1733, 0.4009, 0.4634], ["Pb", "2i", 0.2022, 0.942, 0.4351], ["H", "2i", 0.0679, 0.6485, 0.2135], ["H", "2i", 0.0928, 0.4145, 0.9516], ["H", "2i", 0.0955, 0.245, 0.0881], ["H", "2i", 0.1754, 0.2461, 0.2686], ["H", "2i", 0.332, 0.5672, 0.2652], ["H", "2i", 0.3736, 0.0828, 0.8792], ["H", "2i", 0.4689, 0.528, 0.3196], ["H", "2i", 0.4714, 0.7416, 0.8317], ["C", "2i", 0.0169, 0.1797, 0.1308], ["C", "2i", 0.0408, 0.4291, 0.7944], ["C", "2i", 0.0423, 0.9179, 0.6964], ["C", "2i", 0.0656, 0.1787, 0.239], ["C", "2i", 0.1081, 0.5068, 0.7055], ["C", "2i", 0.136, 0.4678, 0.8936], ["C", "2i", 0.1481, 0.9167, 0.9123], ["C", "2i", 0.2096, 0.0162, 0.743], ["C", "2i", 0.2625, 0.0166, 0.8495], ["C", "2i", 0.2728, 0.6239, 0.7224], ["C", "2i", 0.297, 0.5865, 0.9081], ["C", "2i", 0.3643, 0.6632, 0.8226], ["O", "2i", 0.0077, 0.0813, 0.4092], ["O", "2i", 0.0166, 0.472, 0.6093], ["O", "2i", 0.2128, 0.2154, 0.627], ["O", "2i", 0.2138, 0.7511, 0.5583], ["O", "2i", 0.3562, 0.4997, 0.2876], ["O", "2i", 0.4093, 0.0797, 0.5711], ["O", "2i", 0.4247, 0.6161, 0.5365], ["O", "2i", 0.4574, 0.1753, 0.3537], ["O", "2i", 0.4826, 0.7723, 0.2729], ["S", "2i", 0.3475, 0.1473, 0.6632], ["S", "2i", 0.3714, 0.7121, 0.6079], ["Cl", "2i", 0.2132, 0.916, 0.0478], ["Cl", "2i", 0.4109, 0.6348, 0.0338]]}}, "measured": ["Measured at 295 K: a = 7.188 Å, b = 10.657 Å, c = 12.464 Å, α = 92.22°, β = 91.08° and γ = 109.46° (Huang et al., CrystEngComm, 2017; COD 7227759). The relaxed volume is 5.0% smaller. In the measured cell, the relaxed fractional coordinates put every atom but H within 0.17 Å of its measured place, and every H within 0.74 Å. A measured place of H is often rough, above all where it was found with X-rays, which hardly see H and put it too near the atom that it is bonded to."], "notes_on_the_results": {"notes": ["DFT reaches this structure both by itself and after a learned potential has taken the relaxation's first steps. No distortion of lower symmetry was looked for, except any that an order of spins or orbitals brings, so the crystal may be unstable against one.", "Its volume ends 5% smaller than in the measured structure from which it began. The calculation leaves out thermal and zero-point expansion.", "Through its 7 O, Pb1 shares edges with 3 Pb, and corners with 4 S. Through its 7 O, Pb2 shares edges with 3 Pb, and corners with 5 S. Through its 3 O, S1 shares corners with 4 Pb. Through its 3 O, S2 shares corners with 5 Pb. That count leaves out C and Cl.", "The strongest bonds, judged by their lengths, form layers, and the shortest contact between those is H–H at 2.19 Å. Between atoms other than H it is O–Cl at 3.09 Å.", "The formation energy is relative to fcc Pb, H₂ molecules, graphite, O₂ molecules, orthorhombic S₈ and Cl₂ molecules.", "No moments survive from a start with parallel spins.", "The band gap is direct, at the zone-boundary point k = (0.5, 0, 0). Here k is in the reciprocal axes of the conventional cell.", "Its band edges weren't searched for again with spin–orbit coupling, so its gap with that may be too wide."]}, "run_times": {"relaxation_and_ground_state": ["The learned potential PET-MAD, first guess at the structure, which DFT may not use (70 atoms): 39 s on 4 vCPUs (Intel Xeon).", "Our DFT code, r²SCAN+rVV10 single point, 3 runs (70 atoms, 12 k-points): from 9 s to 19 s (spin-polarised) on 16 vCPUs (AMD EPYC), summing to 45 s.", "Our DFT code, r²SCAN+rVV10 relaxation, 3 runs (70 atoms): from 36 s (60 k-points, 2 steps) to 50 s (8 k-points, 15 steps) on 16 vCPUs (AMD EPYC), summing to 2.2 min.", "Our DFT code, r²SCAN+rVV10 single point with band energies, 3 runs (70 atoms, 12 k-points): from 15 s (bands at 15 k-points) to 44 s (bands at 69 k-points) on 16 vCPUs (AMD EPYC), summing to 82 s.", "Our DFT code, r²SCAN+rVV10+SOC single point with band energies (70 atoms, 12 k-points, bands at 11 k-points): 48 s on 16 vCPUs (AMD EPYC).", "Together these used 84 vCPU-minutes."]}}